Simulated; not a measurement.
{"formula": "Y2(SO4)3", "space_group": "R-3c", "property": "Seebeck coefficient against doping and temperature", "of": {"carriers": "electrons"}, "method": {"name": "Boltzmann equation at a constant relaxation time, on r²SCAN's bands with spin–orbit coupling", "program": "The DFT code and BoltzTraP2 26.3.1", "known_error": "In our only tests with gaps over 1 eV in r²SCAN, on three oxides and TiCoSb, whose gaps reach 2.2 eV, it fell short of all 14 measured coefficients, typically by a third."}, "notes": ["BoltzTraP2 interpolated the bands from 36 k-points that symmetry leaves distinct, and misses further points near the edges by about 6 meV.", "Each mass is that of one parabolic band with as many electrons and the same conductivity or Seebeck coefficient.", "The values without an axis are for grains of all orientations side by side.", "While one sign of carrier conducts, the coefficient depends on how the relaxation time changes with energy, and not on its length. The second set of values has scattering in proportion to the density of states, which in doped crystals missed measurements by more, nearly always falling short, and sometimes had the wrong sign.", "Doping only moves the Fermi level in the static crystal's bands, which is crude at 10²¹ per cm³. Phonon drag and polarons are left out, and whether the crystal can be so doped or so heated isn't calculated.", "The remaining notes are on the crystal's structure and ground state.", "The gap in r²SCAN is typically 20 to 30% too narrow, by our tests."], "caution": "Some of these results are doubtful; see the notes after them.", "structure": {"cell": {"a": 9.215, "c": 23.733}, "sites": [["Y", "12c", 0, 0, 0.1433], ["S", "18e", 0.2844, 0, 0.25], ["O", "36f", 0.0278, 0.207, 0.2], ["O", "36f", 0.0308, 0.2158, 0.908]], "relaxed_in": "r²SCAN", "starting_structure": "a calculated one from the Materials Cloud three-dimensional crystals database, as copied in the data set Massive Atomic Diversity"}, "values": {"net_doping_per_cm3": [1e+18, 1e+19, 1e+20, 1e+21], "seebeck_coefficient_microvolt_per_K": {"300 K": [-733, -535, -337, -145], "600 K": [-815, -617, -419, -225], "900 K": [-862, -664, -466, -270]}, "seebeck_coefficient_with_scattering_by_density_of_states_microvolt_per_K": {"300 K": [-692, -494, -296, -110], "600 K": [-807, -609, -412, -226], "900 K": [-876, -678, -480, -289]}, "seebeck_coefficient_by_axis_microvolt_per_K": {"a": {"300 K": [-731, -533, -335, -140], "600 K": [-816, -618, -420, -228], "900 K": [-868, -670, -472, -277]}, "c": {"300 K": [-735, -537, -339, -149], "600 K": [-814, -615, -417, -223], "900 K": [-856, -658, -460, -263]}}, "conductivity_over_relaxation_time_1e18_per_ohm_m_s": {"300 K": [0.0035, 0.035, 0.34, 2.7], "600 K": [0.002, 0.02, 0.2, 1.8], "900 K": [0.0016, 0.016, 0.16, 1.5]}, "conductivity_over_relaxation_time_by_axis_1e18_per_ohm_m_s": {"a": {"300 K": [0.0026, 0.026, 0.26, 2.0], "600 K": [0.0015, 0.015, 0.14, 1.3], "900 K": [0.0012, 0.012, 0.12, 1.1]}, "c": {"300 K": [0.0053, 0.053, 0.52, 4.1], "600 K": [0.003, 0.03, 0.3, 2.7], "900 K": [0.0024, 0.024, 0.24, 2.3]}}, "fermi_level_above_the_conduction_band_bottom_eV": {"300 K": [-0.18, -0.12, -0.06, 0.01], "600 K": [-0.41, -0.29, -0.17, -0.04], "900 K": [-0.65, -0.47, -0.29, -0.1]}, "conductivity_mass_in_electron_masses": {"300 K": [8.0, 8.0, 8.2, 10], "600 K": [14, 14, 14, 16], "900 K": [18, 18, 18, 19]}, "seebeck_mass_in_electron_masses": {"300 K": [6.4, 6.4, 6.3, 5.8], "600 K": [6.0, 6.0, 6.0, 5.9], "900 K": [5.8, 5.8, 5.8, 5.8]}, "highest_power_factor_over_relaxation_time_1e10_W_per_m_K2_s": {"300 K": 6.2, "600 K": 9.0, "900 K": 11}, "doping_at_that_power_factor_per_cm3": {"300 K": 6e+20, "600 K": 1e+21, "900 K": 1e+21}, "seebeck_coefficient_at_that_power_factor_microvolt_per_K": {"300 K": -191, "600 K": -225, "900 K": -270}, "gap_of_these_bands_eV": 6.58}, "ground_state": {"method": "r²SCAN", "program": "dft", "energy_above_hull_meV_per_atom": 0, "magnetic_order": "none"}, "notes_on_the_results": {"notes": ["The electrons are so heavy that they may hop rather than move in bands, which the calculation assumes.", "The bands have a gap of 6.58 eV, against a gap of 6.58 eV without spin–orbit coupling.", "Within 0.3 eV of their bottom, the conduction bands have minima at a point near k = (0.21, 0.21, 0) (one valley), at the zone-boundary point k = (0.5, 0, 0.5) (3 valleys, 0.04 eV higher), at the zone-boundary point k = (0, 0.5, 1) (3 valleys, 0.18 eV higher) and at Γ (one valley, shared by 2 bands, 0.27 eV higher). Here k is in the reciprocal axes of the conventional cell. Valleys with a barrier of under 15 meV between them count as one.", "The highest power factor is sought among the dopings of 10¹⁷ to 10²¹ per cm³ that give the coefficient the carriers' own sign, and leave the Fermi level within 0.5 eV of the gap. At 600 and 900 K it is still rising at one of those limits."]}, "run_times": {"this_property": ["r²SCAN+SOC single point with band energies, 3 runs (34 atoms, 16 k-points): from 10 s (bands at 3 k-points) to 66 s (bands at 52 k-points) on 16 vCPUs (AMD EPYC), summing to 94 s.", "BoltzTraP2, band interpolation and Boltzmann transport (34 atoms, 32 bands, 36 irreducible k-points): 6 s on 4 vCPUs (AMD EPYC).", "BoltzTraP2, band interpolation and search for valleys (34 atoms, 32 bands, 36 irreducible k-points): 3 s on 4 vCPUs (AMD EPYC).", "Together these used 26 vCPU-minutes."]}}